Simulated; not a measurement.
{"formula": "KLi3Pa2Se6", "space_group": "C2/m", "property": "electric field gradients and quadrupole couplings", "method": {"name": "r²SCAN+rVV10", "program": "dft", "known_error": "In our tests on 74 crystals, none a known magnet or with a U, 83 quadrupole couplings lay typically 10% from the measured ones, but small ones can be far off, and in four salts with nearly degenerate d orbitals Fe's Mössbauer splittings were mostly 1.6 to 3 times too large."}, "notes": ["The gradients are for atoms at rest. Vzz is the tensor's principal value of largest size. A coupling is the size of eQVzz/h, for the isotope's tabulated quadrupole moment Q (Stone, IAEA, INDC(NDS)-0833, 2021). A site's number counts its element's sites in the structure's order.", "Spin–orbit coupling is left out, which can move the gradients at and beside Pa. In our tests it moved some heavy elements' by next to nothing, and Bi's in Bi₂Se₃ by over half.", "The gradients are those of the magnetic state, whose order, uneven filling of the orbitals or slight distortion can give a site a gradient or an asymmetry that the structure's symmetry forbids. Where it makes a site's atoms differ, the largest is given. An NQR line leaves out the hyperfine field of that order, which would split it.", "The remaining notes are on the crystal's structure and ground state.", "Few compounds of Pa have been made, so a missing competing phase is likelier than usual.", "A partly filled 5f shell has several states in r²SCAN, and a calculation can end in one that is up to 0.1 eV per atom above the lowest, with another gap and another ranking of the magnetic orders.", "r²SCAN puts the filled 5f levels of protactinium too high and the empty ones too low, so the real gap may be much wider than r²SCAN's.", "With spin–orbit coupling a gap in r²SCAN+rVV10 is usually too narrow, so it needn't be nearer the real one than the gap without.", "r²SCAN+rVV10 can choose the wrong magnetic order, or give one to a crystal that really has none."], "caution": "The crystal's structure or ground state is in some doubt; see the notes after the results.", "values": {"sites": {"K": {"Vzz_1e21_V_per_m2": -1.27, "asymmetry": 0.5, "isotope": "39K", "quadrupole_coupling_size_MHz": 1.85, "highest_NQR_line_MHz": 0.964}, "Li1": {"Vzz_1e21_V_per_m2": 0.072, "asymmetry": 0.19, "Vzz_axis": "towards a neighbouring Se", "isotope": "7Li", "quadrupole_coupling_size_MHz": 0.07, "highest_NQR_line_MHz": 0.035}, "Li2": {"Vzz_1e21_V_per_m2": -0.175, "asymmetry": 0.13, "Vzz_axis": "towards a neighbouring Se", "isotope": "7Li", "quadrupole_coupling_size_MHz": 0.169, "highest_NQR_line_MHz": 0.085}, "Pa": {"Vzz_1e21_V_per_m2": null}, "Se1": {"Vzz_1e21_V_per_m2": -2.23, "asymmetry": 0.31}, "Se2": {"Vzz_1e21_V_per_m2": 1.91, "asymmetry": 0.72}, "Se3": {"Vzz_1e21_V_per_m2": -3.09, "asymmetry": 0.12}}}, "structure": {"cell": {"a": 17.072, "b": 4.21, "c": 8.738, "beta": 99.54}, "sites": [["K", "2a", 0, 0, 0], ["Li", "2c", 0, 0, 0.5], ["Li", "4i", 0.344, 0, 0.2229], ["Pa", "4i", 0.3384, 0, 0.6716], ["Se", "4i", 0.1651, 0, 0.5672], ["Se", "4i", 0.1874, 0, 0.1243], ["Se", "4i", 0.5, 0, 0.7213]], "relaxed_in": "r²SCAN+rVV10", "starting_structure": "a calculated one from the Alexandria database"}, "ground_state": {"method": "r²SCAN+rVV10", "program": "dft", "energy_above_hull_meV_per_atom": 71, "magnetic_order": "antiferromagnetic"}, "notes_on_the_results": {"notes": ["In 10²¹ V/m², Vzz comes out as +11.5 (asymmetry 0.54) at Pa. That isn't given as a value, since the f shell may be partly filled, and this calculation can't be relied on for which of its orbitals are filled.", "The remaining notes are on the crystal's structure and ground state.", "The crystal's relaxation moved far from the starting structure.", "The ground state's moments on protactinium are the spins alone, without the orbital moments that spin–orbit coupling brings. The real moments on protactinium, and their order, may be quite different, or they may vanish.", "The ground state's band edges weren't searched for again with spin–orbit coupling, so its gap with that may be too wide."]}, "run_times": {"this_property": ["r²SCAN+rVV10 single point with electric field gradients (24 atoms, 72 k-points, spin-polarised): 3.2 min on 16 vCPUs (Intel Xeon)."]}}